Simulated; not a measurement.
{"material": "amorphous B₄₉H₃₀N₂₁ at 2.651 g/cm³", "nominal_atomic_percent": {"B": 49.0, "H": 30.0, "N": 21.0}, "how_its_cells_were_made": "Learned potentials (NEPs) cooled 6 melts of about 127 atoms (starting temperature 3700 to 4000 K) at 8.4 to 35 K/ps, at the stated density. Of several coolings of each, the amorphous one of lowest energy was annealed by the learned potential PET-MAD. The amorphous ones were 6 from NEP89. VASP, in r²SCAN+rVV10 without spin, then relaxed each glass's atoms at 0 K. Springs hindered gas molecules from forming while it was hot. The density is an input. So fast a quench leaves far more dangling bonds than a real film has, and the composition may really crystallise or unmix.", "cell": "Number 1 of 6. One cell's values scatter about the glass's.", "atoms_in_the_cell": {"B": 63, "H": 38, "N": 27}, "structure": {"method": "A learned potential's quench, last relaxed in r²SCAN+rVV10 by our DFT code.", "cubic_cell_side_angstrom": 8.826, "positions_angstrom": {"B": [[5.01, 8.41, 3.09], [3.18, 2.05, 4.5], [2.18, 0.61, 4.37], [3.83, 7.49, 6.8], [1.48, 2.14, 4.4], [8.39, 5.18, 0.12], [4.36, 6.33, 4.03], [0.51, 1.63, 7.06], [1.34, 1.46, 8.48], [2.33, 5.54, 8.44], [4.98, 2.54, 6.94], [1.69, 4.96, 2.2], [1.25, 7.89, 0.17], [2.19, 5.43, 3.82], [7.95, 4.23, 4.05], [4.64, 7.49, 5.38], [1.36, 0.11, 7.3], [7.28, 2.49, 5.76], [3.12, 3.09, 0.79], [7.45, 3.65, 1.72], [5.4, 6.01, 2.05], [1.78, 6.63, 2.76], [3.66, 4.59, 8.41], [8.38, 4.81, 6.49], [7.59, 1.28, 1.06], [7.79, 7.2, 7.0], [7.44, 1.87, 3.4], [0.73, 2.81, 5.7], [0.78, 6.24, 8.68], [3.97, 4.11, 2.88], [1.85, 2.74, 7.03], [4.08, 8.4, 8.16], [2.21, 3.81, 8.33], [3.1, 0.24, 1.67], [3.36, 1.96, 6.35], [2.98, 7.75, 0.52], [0.59, 7.42, 7.44], [2.9, 4.75, 5.27], [7.33, 0.67, 7.57], [1.44, 6.03, 7.16], [0.85, 0.97, 5.52], [5.14, 4.05, 7.76], [4.81, 1.96, 2.33], [7.81, 0.13, 5.14], [3.13, 0.2, 6.93], [2.36, 3.22, 5.45], [7.73, 8.34, 2.84], [2.67, 0.41, 8.62], [3.43, 3.38, 7.25], [7.58, 5.95, 2.35], [2.0, 8.53, 2.99], [4.96, 4.05, 0.72], [2.29, 1.56, 0.93], [3.64, 0.67, 5.25], [8.36, 6.57, 4.67], [2.48, 2.6, 2.34], [3.74, 6.62, 8.27], [2.09, 7.48, 6.48], [7.73, 3.02, 8.19], [6.34, 5.53, 5.6], [1.96, 6.5, 1.04], [6.96, 7.82, 0.6], [3.09, 7.44, 2.16]], "H": [[5.62, 3.72, 5.27], [1.8, 5.71, 4.94], [6.03, 4.1, 8.73], [2.65, 8.66, 5.22], [6.18, 8.39, 6.33], [0.65, 8.59, 0.87], [1.3, 3.61, 0.24], [0.9, 5.17, 6.42], [5.43, 2.21, 4.88], [6.37, 6.15, 2.82], [0.66, 4.57, 1.89], [4.84, 1.98, 0.19], [6.16, 8.34, 2.98], [0.73, 7.0, 3.0], [6.44, 4.66, 4.78], [6.71, 5.96, 8.45], [0.99, 8.82, 2.48], [4.71, 6.28, 0.02], [5.11, 6.01, 7.17], [4.53, 5.04, 6.21], [5.7, 0.46, 4.82], [6.35, 7.1, 4.33], [0.52, 3.15, 2.76], [1.5, 4.45, 3.57], [5.36, 1.55, 7.48], [0.29, 8.76, 5.27], [8.79, 7.34, 1.45], [3.17, 5.47, 6.15], [5.9, 7.22, 7.89], [0.64, 6.75, 4.99], [5.74, 6.31, 1.01], [1.91, 7.49, 5.33], [5.12, 0.27, 1.27], [5.89, 7.96, 1.03], [0.69, 1.55, 2.59], [3.56, 7.06, 4.73], [5.86, 2.1, 2.84], [5.11, 0.04, 8.47]], "N": [[5.62, 6.55, 4.82], [7.81, 7.89, 4.17], [7.68, 6.05, 6.0], [1.15, 2.39, 2.98], [4.43, 7.04, 2.74], [8.16, 5.53, 3.64], [7.38, 0.31, 0.06], [7.39, 1.44, 4.73], [3.77, 2.56, 3.24], [3.68, 5.03, 4.03], [5.42, 5.13, 6.73], [7.52, 3.27, 3.1], [4.53, 0.54, 2.06], [8.32, 3.67, 5.45], [5.07, 4.6, 2.05], [5.75, 2.79, 5.65], [7.74, 2.0, 7.15], [4.61, 2.62, 0.94], [6.83, 6.93, 8.19], [7.83, 7.33, 1.78], [7.53, 2.65, 0.71], [2.77, 4.01, 1.94], [8.09, 4.33, 7.83], [4.81, 8.82, 4.62], [7.18, 8.52, 6.47], [7.74, 0.89, 2.41], [7.64, 4.97, 1.3]]}}, "density": {"method": "It's an input.", "g_per_cm3": 2.65}, "pressure": {"method": "The static pressure at that density, in r²SCAN+rVV10 by our DFT code.", "known_error": "It was within 1.5 GPa of VASP's in 19 films. It depends on the quench, and isn't a prediction of a deposited film's stress.", "caution": "Some of these results are doubtful; see the notes after them.", "gpa": 34.4, "notes_on_the_results": {"caution": ["At this density the quenched network is strongly compressed, so the values below aren't those of a film that is free of stress."]}}, "thermal_conductivity": {"method": "Calculated by the harmonic theory of Allen and Feldman, in r²SCAN+rVV10 without spin, by our plane-wave PAW DFT code. That relaxed the cell's atoms again at its volume, to 0.003 eV/Å, and found its force constants by perturbation theory, at 500 eV and the k-point (¼, ¼, ¼). They were interpolated to 4×4×4 wavevectors. The long-ranged forces of the Born charges are left out in this cell, and the levels there are smeared by 0.05 eV. A mode's diffusivity sums its couplings to the others by the heat flux, and we gave that sum's delta function a Gaussian's standard deviation of 2.4 meV, which is four spacings of the lower half of the modes. The modes have Bose–Einstein statistics, and the structure is frozen at every temperature. Anharmonicity, the long free paths of sound waves, any electrons' heat and a film's interfaces are left out.", "known_error": "It failed its check, and can read far too low. For 17 films of silicon nitride, silicon and carbon at room temperature, it gave a median 0.7 of the measured value, and 0.4 to 1.0 for eight in ten. It told them apart no better than one constant does. Hydrogenated silicon came out at a third of the measured value, and a bulk diamond-like carbon at under a tenth. Three carbon films read 0.8 to 1.5 at room temperature, and 0.4 to 0.9 at 100 K.", "cautions": ["Some of these results are doubtful; see the notes after them."], "at_300_k_w_per_m_k": 1.88, "along_x_y_and_z_at_300_k_w_per_m_k": [1.06, 2.22, 2.36], "by_temperature_w_per_m_k": {"100 K": 0.49, "150 K": 0.895, "200 K": 1.28, "250 K": 1.61, "300 K": 1.88, "400 K": 2.29, "500 K": 2.55, "600 K": 2.73}, "notes_on_the_results": {"cautions": ["In this cell, halving or doubling the Gaussian changes the value at 300 K by 12%.", "In this cell, halving or doubling the Gaussian changes the value at 100 K by 33%.", "Its response to a field was very uneven, or off by over 10% by the program's estimate, so it was run again without the field."]}}, "run_times": ["r²SCAN+rVV10 relaxation, perturbation theory with a field and Allen–Feldman sums in our DFT code (128 atoms): 572 s on 16 vCPUs (Intel Xeon).", "r²SCAN+rVV10 relaxation, perturbation theory and Allen–Feldman sums in our DFT code (128 atoms): 341 s on 16 vCPUs (AMD EPYC)."]}